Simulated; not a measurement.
{"film": "amorphous In–Ga–Zn oxide (In:Ga:Zn = 3:1:1)", "defect": "an oxygen vacancy", "series": "Oxygen vacancies in amorphous In–Ga–Zn oxide (In:Ga:Zn = 3:1:1), from site to site", "method": "Plane-wave PAW DFT in our DFT code, at the one k-point (¼, ¼, ¼) and at the film's own fixed lattice. r²SCAN found the structures, with the middle of a smooth cutoff at 330 eV in the searches and then at 540 eV. HSE06, DD-PBE0 and HISS are single points at those structures, at 510 eV. DD-PBE0 has 1/ε∞ = 0.26 of exact exchange, by the film's calculated ε∞, and HISS is a double range-separated hybrid. An even number of electrons was relaxed without spin, and then tested for a lower magnetic state in r²SCAN, but in the hybrids only at saddles with a narrow gap. \"HSE06, relaxed\" is no single point, but has each structure converged again in HSE06. At each charge DFT relaxed starting structures about the site, and for a full shell that stayed there a learned potential proposed more. The lowest form at the site was taken, which needn't be the lowest in the cell. Where hops were searched, it then settled, step by step, into any lower minimum that it reaches with its electrons kept, either over less than 0.2 eV or, if that minimum is no hop away, by a way no higher than its lowest hop. Values are for the settled form unless they say otherwise. A vacancy lies at that O site of the perfect film which is left over when all O are matched to those by the least movement, so it can move while trapped electrons stay on some of the same metals. An ionised one often settles at another site, and its main level then includes that move. Annealing, which wasn't done, would let an ionised one find lower sites and the glass close up further about it, and so raise its levels. A formation energy has the Fermi level at the conduction edge, counts O from ½O₂ and H from ½H₂ at rest, and has Kumagai and Oba's correction for a charge's images. A level (q/q′) is the Fermi level at which those charges tie. Levels are counted from the same method's conduction edge in the perfect cell, with its atoms at rest, so a negative one is in the gap and a positive one in the band. That edge is at Γ, from a 2×2×2 mesh. Electrons that spread over more than a quarter of the atoms are the band's, and give no value. Atoms' shares and charges, lengths and harmonic wavenumbers are r²SCAN's. A free energy adds the ideal gas and three modes for each atom that comes or goes, and no other change in the film's vibrations or edges. To see whether the glass itself had relaxed, each full shell's form was undone, with any missing O put back in the best of up to 25 holes. A form one hop away wasn't, and may include such a gain. It's the end of one of the lowest few hops, and others may end lower. In, Ga and Zn count as bonded to O within 2.65, 2.35 and 2.5 Å, and to H within 2.45, 2.2 and 2.25. A bond to O is broken or made if it passes that by 0.15 Å on both sides. Coordinates are in Å from the O, the vacant site, the H or the middle of two H.", "film's_making": "The film is modelled by 8 cubic, periodic and stoichiometric cells of 168 atoms, with no surface and no hydrogen of their own. A learned potential cooled each from a melt, at 10 K/ps from 1,900 to 700 K, at no pressure. r²SCAN relaxed the cells to zero pressure, though a cube keeps a shear stress of about 1 GPa, and aged them: it put a vacancy (neutral, and +2) or a proton at each O, or a hydride beside each metal atom, relaxed, undid that and relaxed again, and kept any form that was over 0.04 eV lower with no O–O or metal–metal bond. A wider search can still find lower ones. A sputtered or ALD film isn't made so, and its structure may differ.", "known_errors": "At 34 sites r²SCAN's search was repeated with twice the effort and another seed. Of their 60 forms, 49 kept their energy within 0.05 eV. Seven came out lower, by up to 0.4 eV (about 30% of r²SCAN's gap), and four higher, by up to 0.75. Forms in five compositions were relaxed again in cells eight times as large, in r²SCAN at the lower cutoff and with no new search. Some bare vacancies then gave their electrons to the band, and fell by 0.4 to 1.5 eV (30% of r²SCAN's gap or more), so the small cell can hold forms that a film wouldn't. They were all three neutral ones whose filled level lay within 0.3 eV of the conduction edge, three of 13 from there to 0.7, and seven of nine at +1 within 0.6, but none of 13 deeper forms. With electrons kept at the defect, 39 levels moved by 0.05 eV (root mean square; 4% of that gap), and 81 formation energies by 0.06, but 20 others, in which more than five atoms move over 0.5 Å, by 0.18 (15%). At the same structures, 16 r²SCAN levels differed in VASP by 0.04 eV, and 40 formation energies by 0.07 (root mean squares; 3 and 5% of the gap). From each method's conduction edge, 29 levels lay on average 0.57 eV higher in r²SCAN than in the RPA with G₀W₀'s edge, and 0.40 higher in HSE06 (19 and 14% of G₀W₀'s gap). DD-PBE0's and HISS's differed from the RPA's by 2 and 5% of it (root mean squares), though their gaps are 17% wider. Where the ionised vacancy barely stays at its site, how far it settles depends on the search. ", "lab_check": "We found no measured thermodynamic level or formation energy of this defect in an amorphous film, so those and their trends with composition are unchecked. In crystalline ZnO, each method makes the vacancy deep, with no stable +1 charge, as is observed. Its filled level's depth there was 32% (1.0 eV) less than its absorption peak's energy in HSE06, which misses our bar of 0.8 eV, and 9 to 11% less in DD-PBE0 and HISS. With no bar set, 53 neutral vacancies' filled levels in amorphous InGaZnO₄ were compared with the mean optical depths of states in two sorts of transistor, which were put down to vacancies only by comparison with DFT. On average HSE06's were 17 and 31% too shallow, DD-PBE0's 36 and 13% too deep, and HISS's within 15%. HSE06's gap of amorphous InGaZnO₄ is 21% under measured ones, and DD-PBE0's and HISS's are 8 to 9% over.", "cell": {"atoms": "In42 Ga14 Zn14 O98", "side_Å": 13.01, "film's_density_g/cm³": 6.27}, "site": "cell 4, site 114 (In2Zn), an O that was chosen at random, apart from its cell's others", "that_O_in_the_perfect_film": {"its_metals_(and_how_many_O_each_has)": "Zn at 1.92 Å (4 O), In at 2.06 Å (5 O), In at 2.10 Å (5 O)", "Bader_charge_e": -1.28, "electron's_potential_energy_over_the_mean_at_O_eV": 0.35, "atoms_within_3.5_Å_xyz": "O 0.00 0.00 0.00; Zn -0.20 -0.89 1.69; In 1.25 -0.81 -1.42; In -1.85 0.99 -0.13; O -1.85 0.07 2.04; O -1.59 1.71 -2.09; O 1.37 0.76 -2.75; O -1.69 -2.56 -0.88; O 1.54 -2.76 -0.54; Ga -0.22 -3.26 -0.13; O 3.23 -0.46 -0.60; O -0.41 -2.88 1.68; O -1.86 2.67 1.19; O 2.74 0.88 1.98"}, "cell's_gap_eV": {"r²SCAN": 1.3, "HSE06": 2.39, "DD-PBE0": 3.17, "HISS": 3.3, "HSE06, relaxed": 2.48}, "calculated_static_permittivity_in_the_correction": 13.9, "charges": [{"charge": "+2", "starting_structures": "29, of which 2 went to another place or bonding", "film's_change": {"furthest_move": "O by 1.49 Å", "move_over_0.5_Å": "8 O, 3 Zn, 1 In and 1 Ga", "bonds_broken": "4 In–O, 2 Ga–O and 3 Zn–O", "bonds_made": "7 In–O, 2 Ga–O and 4 Zn–O"}, "atoms_within_3.5_Å_xyz": "In -2.30 1.19 -0.15; In 1.65 -1.02 -1.76; O -2.10 0.15 1.70; O 0.33 0.02 2.77; Zn -1.05 -1.28 2.38; O 1.54 -2.47 -0.27; O -1.47 1.66 -1.97; O -1.63 -2.37 -0.76; Ga -0.16 -3.07 0.03; O 1.41 0.75 -2.73; O 3.31 -0.40 -0.61; In -0.95 1.70 2.86", "formation_energy_eV": {"r²SCAN": 2.37, "HSE06": 2.62, "DD-PBE0": 3.33, "HISS": 3.76, "HSE06, relaxed": 2.68}, "of_which_the_images'_correction_in_r²SCAN_eV": 0.31, "a_lower_form_one_hop_away": {"hop": "the vacancy moves", "barrier_in_r²SCAN_eV": 1.23, "formation_energy_eV": {"r²SCAN": 2.14, "HSE06": 2.49, "DD-PBE0": 3.21, "HISS": 3.76}}}, {"charge": "+1", "starting_structures": "6, of which 3 gave electrons to the conduction band", "trapped_electrons": {"of_the_highest_filled_level": "In with 3 O has 39% (and gains 0.58 e)"}, "film's_change": {"furthest_move": "Zn by 1.12 Å", "move_over_0.5_Å": "3 Zn, 2 O and 2 In", "bonds_broken": "2 In–O and 4 Zn–O", "bonds_made": "1 In–O and 3 Zn–O"}, "trapped_electrons'_Kohn–Sham_level_eV": {"r²SCAN": -0.89, "HSE06": -1.43, "DD-PBE0": -2.17, "HISS": -2.02, "HSE06, relaxed": -1.45}, "formation_energy_eV": {"r²SCAN": 3.52, "HSE06": 3.69, "DD-PBE0": 4.07, "HISS": 4.6, "HSE06, relaxed": 3.73}, "of_which_the_images'_correction_in_r²SCAN_eV": 0.1}, {"charge": "0", "starting_structures": "31, of which 7 gave electrons to the conduction band", "trapped_electrons": {"of_the_highest_filled_level": "In with 3 O has 34% (and gains 0.98 e), In with 4 O has 6% (and gains 0.17 e)", "closest_of_those_metals": "In–In at 3.28 Å, against 3.80 in the perfect film"}, "film's_change": {"furthest_move": "Zn by 1.08 Å", "move_over_0.5_Å": "3 Zn, 2 In and 2 O", "bonds_broken": "2 In–O and 3 Zn–O", "bonds_made": "2 In–O and 3 Zn–O"}, "atoms_within_3.5_Å_xyz": "In 1.03 -0.32 -0.73; In -1.87 1.08 -0.10; O -1.71 0.24 1.86; Zn -0.79 -1.29 2.30; O 1.36 0.55 -2.66; O 1.47 -2.52 -0.99; O -1.65 -2.48 -0.88; O -1.57 1.80 -2.00; Ga -0.12 -3.19 -0.27; O 3.22 -0.41 -0.50; O -0.35 -3.03 1.59; O 2.68 0.89 2.03", "trapped_electrons'_Kohn–Sham_level_eV": {"r²SCAN": -0.76, "HSE06": -1.3, "DD-PBE0": -2.02, "HISS": -1.79, "HSE06, relaxed": -1.34}, "formation_energy_eV": {"r²SCAN": 3.19, "HSE06": 3.15, "DD-PBE0": 3.2, "HISS": 3.73, "HSE06, relaxed": 3.15}}], "level_(+2/0)_from_the_conduction_edge_eV": {"r²SCAN": 0.41, "HSE06": 0.27, "DD-PBE0": -0.07, "HISS": -0.01, "HSE06, relaxed": 0.24}, "that_level_with_the_lower_forms_one_hop_away_eV": {"r²SCAN": 0.53, "HSE06": 0.33, "DD-PBE0": -0.01, "HISS": -0.01}, "stable_charge_at_the_conduction_edge,_before_any_hop": {"r²SCAN": "+2", "HSE06": "+2", "DD-PBE0": "0", "HISS": "0", "HSE06, relaxed": "+2"}, "those_methods_agree_on_it": false, "levels_with_every_charge_at_the_chosen_site_eV": {"(+2/+1)": {"r²SCAN": 1.15, "HSE06": 1.07, "DD-PBE0": 0.74, "HISS": 0.83, "HSE06, relaxed": 1.05}, "(+1/0)": {"r²SCAN": -0.33, "HSE06": -0.54, "DD-PBE0": -0.88, "HISS": -0.86, "HSE06, relaxed": -0.58}}, "correlation_energy_U_there,_the_second_electron's_level_less_the_first's_eV": {"r²SCAN": -1.47, "HSE06": -1.6, "DD-PBE0": -1.62, "HISS": -1.7, "HSE06, relaxed": -1.62}, "notes": ["At charge +2, the film doesn't go back once the defect is undone, but in r²SCAN stays 0.38 eV over where it began.", "At charge 0, the film doesn't go back once the defect is undone, but in r²SCAN stays 0.06 eV over where it began."], "note_on_the_runs": "A run of rough relaxations has up to four, with the time of all and the steps of the longest.", "run_times": ["rough r²SCAN relaxations of a search, in our DFT code, 41 runs (167 to 168 atoms): 62 to 754 s each on 8 vCPUs (AMD EPYC, Intel Xeon).", "relaxations with a learned potential, and not DFT, 2 runs (167 atoms): 7 to 9 s each on one shared H100.", "r²SCAN relaxation and single point, in our DFT code, 5 runs (167 to 168 atoms): 166 to 345 s each on 8 vCPUs (AMD EPYC, Intel Xeon).", "single points in HSE06, DD-PBE0, HISS, with the search for lower states, in our DFT code, 4 runs (167 to 168 atoms): 36 to 117 s each on one H200.", "HSE06 relaxation and single point, in our DFT code, 4 runs (167 to 168 atoms): 19 to 53 s each on one H200.", "rough r²SCAN relaxations of a search, in our DFT code, 3 runs (167 atoms): 248 to 638 s each on 4 vCPUs (AMD EPYC, Intel Xeon).", "the molecule O₂ in each method, in our DFT code (2 atoms): 46 s on one H200.", "r²SCAN force constants by finite differences, in our DFT code (168 atoms): 183 s on 8 vCPUs (AMD EPYC).", "rough r²SCAN relaxations of a search, in our DFT code (168 atoms): 7 s on one H200.", "r²SCAN relaxation and single point, in our DFT code (168 atoms): 14 s on one H200.", "single points in r²SCAN, HSE06, DD-PBE0, HISS, with the search for lower states, in our DFT code (168 atoms): 146 s on one H200.", "single points in HSE06, with the search for lower states, in our DFT code (168 atoms): 36 s on one H200."]}